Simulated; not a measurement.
{"capacitor": "A film of wurtzite Zn₀.₆₇Mg₀.₃₃O (0001), 8 cation planes thick, at the polar bulk's lattice, between Hf(0001) electrodes", "model": "It's a periodic stack at 0 K, which starts as one domain with abrupt, coherent interfaces, though the search may move their outermost anions. One slab of the electrode joins the film's top to the next image's bottom, which shorts the capacitor. The cell's area is 27.2 Å², each plane has 3 of the film's cations, and the electrodes are strained onto it. The alloy is one ordered arrangement, with the same composition in every layer, and its rarer cations in zigzag chains of neighbours across the film, so its gap can differ from a random alloy's. Unless a change is named, the film starts stoichiometric, in whole bilayers. Polarisation is counted from the flat, layered form's, so it points to the metal-polar face.", "method": "Plane-wave PAW DFT in VASP 6.6.1 at 520 eV, with 6 irreducible k-points, Gaussian smearing of 0.15 eV and no spin. For each face the learned potential PET-MAD proposed structures, from a basin-hopping search of the registry and the outermost atoms' places, at one orientation of the electrode. Where it found several low ones, they were ranked by three DFT steps each, in a film of 6 cation planes whose middle was held as in the bulk. The whole stack's atoms and its third cell vector were then relaxed in r²SCAN+rVV10, with PET-MAD proposing the steps. Every other method is a single point on that structure. A barrier is the distance from the Fermi level to the film's band edge, extrapolated to its outermost cations along the straight line of the electrostatic potential at its middle's atoms, whose slope is the field. In a polar (001) fluorite that line is fitted with a tail from each face, which falls to 31% a plane, so its field is the one that the middle would have without the faces' distortions. r²SCAN+rVV10's edges are those of a crystal that repeats the film's middle, on a Γ-centred mesh and without spin–orbit coupling. Each other method's edges are those, moved by its difference from r²SCAN+rVV10 in the bulk. r²SCAN+rVV10, PBEsol, LDA and RPBE, whose gaps are too small, are each self-consistent in the whole stack. The values with HSE06's edges keep r²SCAN+rVV10's potential and Fermi level in the stack. The polarisation is the Berry phase of the crystal that repeats the middle, and the displacement field adds the electrons' response to the film's field, by PBEsol's optical permittivity. A layer's offset is null where it lacks a fifth or more of the bulk's anions. A contact is a pair within 1.2 times the sum of its covalent radii, and isn't a bond where anions lie between two metals.", "known_errors": "These ideal interfaces miss our marks against measured ones, which are rough, oxidised and full of defects. Our 52 barriers with HSE06's edges are a mean of 0.6 eV (28%) off, counting three that we couldn't calculate as wholly wrong, and their changes between electrodes 0.47 eV (94%), with 71% of signs right. In GaN the Fermi level always came out too near the valence band, by up to 1.2 eV. In our own tests, HSE06 in the whole stack differed from its edges alone by a mean of 0.15 eV, and by up to 0.7 (25%). An electrode twice as thick moved two stacks' barriers by up to 0.07 eV (3%), and Quantum ESPRESSO matched VASP's PBEsol barriers to a mean of 0.01 eV (under 1%). The barriers' changes on switching also miss our mark. Eight are a mean of 0.7 eV (130%) from measured ones, which is worse than guessing no change. SrRuO₃'s screening length on BaTiO₃ is 2.1 and 3.4 times two measured ones. An electrode twice as thick moved two stacks' changes by 0.05 eV (14 and 10%). Faces of nearly the same energy can have very different barriers, and the search can miss a lower one. Between HfO₂, Hf₀.₅Zr₀.₅O₂ and ZrO₂ on one electrode, beyond the usual shift between those films, 30% of the barriers differed by over 0.25 eV (14% of their mean), and the worst by 2.5 eV, which can reverse the change on switching. So such a difference may come from the face that was found, and not from the film or electrode.", "numerical_checks": "The relaxation took 9 DFT points, and left a largest force of 0.016 eV/Å. A single point with spin kept some moments, but changed the energy by under 0.005 eV a cell, which is too little to tell whether the stack is magnetic. A finer k-mesh moves PBEsol's barriers by up to 0.071 eV (4.4% of its gap), and the voltage across the film from 0.107 to 0.074 V (by 31%).", "doubts": ["Some of these results are doubtful; see the notes after them."], "the_film's_bulk": {"lattice": "stress-free", "atoms_in_its_cell": 12, "that_cell's_r²SCAN+rVV10_edges_A": [5.607, 5.609, 5.167], "angles_deg": [90.0, 90.0, 120.0], "gaps_eV": {"r²SCAN+rVV10": 2.15, "PBEsol": 1.62, "LDA": 1.66, "RPBE": 1.83, "HSE06": 3.45}, "the_polar_phase's_r²SCAN+rVV10_polarisation_across_the_film_uC_per_cm2": 82.8, "its_PBEsol_optical_permittivity": 4.1}, "the_electrodes": {"crystal": "hcp Hf", "face": "Hf(0001)", "r²SCAN+rVV10_bulk_a_b_c_A": [3.184, 3.184, 5.018], "principal_strains_to_fit_the_film_percent": [1.7, 1.7], "atomic_planes": 4, "atoms_in_its_first_plane": {"Hf": 3}}, "on_switching": {"about": "The downward state is the upward one inverted. Each polarity has its own lowest interfaces, so these include any change in their bonding or registry, which a real electrode may not follow. The effective screening length is ε₀ times the barrier's change over the displacement field's, and is negative where that bonding outweighs the imperfect screening.", "either_electrode": {"electron_barrier_with_the_polarisation_pointing_away_less_towards_it_eV": {"r²SCAN+rVV10": -0.21, "PBEsol": -0.11, "LDA": -0.13, "RPBE": -0.15, "the_methods_agree_in_sign": "yes", "PBEsol_on_a_finer_k-mesh": -0.07}, "r²SCAN+rVV10_effective_screening_length_A": -0.011}}, "polarised_upwards": {"outcome": "It stays polar, with 100% of the bulk's polarisation across its middle.", "between_the_outermost_cation_planes_A": 17.67, "barriers_at_the_bottom_and_top_eV": {"HSE06's edges on r²SCAN+rVV10's line-up": {"for_electrons": [-0.08, 0.14], "for_holes": [3.53, 3.31]}, "r²SCAN+rVV10": {"for_electrons": [-0.47, -0.26], "for_holes": [2.61, 2.4]}, "PBEsol": {"for_electrons": [-0.6, -0.49], "for_holes": [2.21, 2.11]}, "LDA": {"for_electrons": [-0.6, -0.47], "for_holes": [2.26, 2.13]}, "RPBE": {"for_electrons": [-0.51, -0.36], "for_holes": [2.34, 2.18]}, "PBEsol_on_a_finer_k-mesh": {"for_electrons": [-0.53, -0.45], "for_holes": [2.14, 2.07]}}, "upward_field_in_the_film_MV_per_cm": {"r²SCAN+rVV10": 1.2, "PBEsol": 0.6, "LDA": 0.7, "RPBE": 0.9}, "r²SCAN+rVV10_in_the_middle": {"upward_polarisation_of_its_structure_at_no_field_uC_per_cm2": 83.0, "upward_displacement_field_uC_per_cm2": 83.5, "strain_across_the_film_percent": 0.1}, "r²SCAN+rVV10_cation_planes_from_the_bottom": {"height_A": [0.0, 2.59, 5.18, 7.77, 10.35, 12.93, 15.62, 17.67], "cations'_offset_above_their_layer's_anions_A": [3.02, 0.62, 0.62, 0.62, 0.61, 0.6, 0.71, -2.97], "that_offset_in_the_bulk_A": [0.61, 0.61, 0.61, 0.61, 0.61, 0.61, 0.61, 0.61], "states_at_the_Fermi_level_per_eV_and_cation": [0.11, 0.0052, 0.00098, 0.00083, 0.0011, 0.0044, 0.043, 0.096], "cations'_mean_Bader_charge_e": [0.19, 1.4, 1.4, 1.41, 1.41, 1.41, 0.9, 0.05]}, "r²SCAN+rVV10_interfaces": {"bottom": {"outermost_cations_to_the_electrode's_first_plane_A": 2.27, "that_plane's_buckling_A": 0.01, "outermost_non-metals'_heights_beyond_those_cations_A": {"O": [1.82, 3.61, 3.62]}, "contacts_from_the_film_to_the_electrode": [{"pair": "O–Hf", "per_nm2": 55.1, "shortest_and_mean_A": [2.01, 2.24]}, {"pair": "Zn–Hf", "per_nm2": 22.0, "shortest_and_mean_A": [2.75, 2.85]}, {"pair": "Mg–Hf", "per_nm2": 11.0, "shortest_and_mean_A": [3.06, 3.15]}], "this_face_has_reacted": "The electrode took 3 of the film's O in each cell, against 3 of its cations in a plane.", "Bader_charge_of_the_electrode's_nearer_half_e_per_nm2": 16.9, "outermost_non-metals'_mean_Bader_charges_e": {"O": -1.48}, "search": "PET-MAD relaxed 192 structures, and DFT tried 4. In J/m² over the chosen one they had 0.00, 0.56, 0.42, 0.45 in r²SCAN+rVV10, roughly, and 0.00, 0.17, 0.24, 0.31 on PET-MAD."}, "top": {"outermost_cations_to_the_electrode's_first_plane_A": 2.43, "that_plane's_buckling_A": 0.09, "outermost_non-metals'_heights_beyond_those_cations_A": {"O": [1.48, 3.72, 3.72]}, "contacts_from_the_film_to_the_electrode": [{"pair": "O–Hf", "per_nm2": 55.1, "shortest_and_mean_A": [2.07, 2.23]}, {"pair": "Zn–Hf", "per_nm2": 22.0, "shortest_and_mean_A": [2.88, 2.9]}, {"pair": "Mg–Hf", "per_nm2": 11.0, "shortest_and_mean_A": [3.4, 3.42]}], "the_film_is_reconstructed_here": "Its last bilayer has flipped over, with O outside its cations.", "this_face_has_reacted": "The electrode took 3 of the film's O in each cell, against 3 of its cations in a plane.", "Bader_charge_of_the_electrode's_nearer_half_e_per_nm2": 19.36, "outermost_non-metals'_mean_Bader_charges_e": {"O": -1.48}, "search": "PET-MAD relaxed 192 structures, and DFT tried 2. In J/m² over the chosen one they had 0.00, 0.07 in r²SCAN+rVV10, roughly, and 0.00, 0.19 on PET-MAD."}}, "r²SCAN+rVV10_structure": {"formula": "O24Mg8Zn16Hf12", "cell_A": [[5.607, 0.0, 0.0], [-2.804, 4.858, 0.0], [-0.054, -3.211, 30.035]], "atoms_x_y_z_A": "Hf -2.78 4.83 -4.94; Hf 0.00 3.20 -4.91; Hf 2.83 1.58 -4.90; O -0.97 4.83 -3.62; O -0.88 1.53 -3.61; Hf 0.81 4.85 -2.27; Hf 1.02 1.71 -2.27; Hf -1.77 3.09 -2.26; O 2.80 4.76 -1.82; Zn 2.67 1.53 -0.08; Zn 0.21 3.15 -0.07; Mg -0.12 0.20 0.15; O 2.84 1.58 1.93; O 0.03 3.22 1.94; O -2.76 4.85 2.05; Zn 1.89 3.19 2.57; Mg -0.87 4.83 2.59; Zn -0.92 1.64 2.61; O 1.89 3.21 4.55; O -0.91 4.83 4.56; O -0.91 1.60 4.57; Mg 2.82 4.83 5.16; Zn 0.03 3.21 5.19; Zn 2.82 1.60 5.19; O -2.77 4.83 7.12; O 0.04 3.22 7.16; O 2.84 1.60 7.16; Mg -0.91 4.84 7.74; Zn -0.89 1.59 7.77; Zn 1.91 3.23 7.78; O -0.94 4.84 9.69; O -0.90 1.58 9.76; O 1.91 3.23 9.77; Zn 0.01 3.24 10.32; Zn 2.82 1.57 10.32; Mg -2.75 4.84 10.41; O -0.01 3.28 12.29; O 2.79 1.53 12.29; O -2.73 4.83 12.40; Zn -0.93 1.64 12.82; Zn 1.87 3.17 12.82; Mg -0.88 4.83 13.14; O 4.58 1.65 14.77; O 1.78 3.17 14.77; O -1.04 4.84 15.20; Mg 2.57 4.84 15.32; Zn 0.10 2.93 15.77; Zn 2.90 1.90 15.77; Mg -0.91 4.84 17.23; Zn 4.59 1.69 17.90; Zn 1.76 3.14 17.90; O -0.94 4.83 19.15; Hf 2.80 4.83 20.05; Hf 2.75 1.59 20.12; Hf -0.06 3.22 20.14; O 1.84 3.22 21.39; O 4.63 1.59 21.39; Hf 0.88 1.61 22.66; Hf 0.92 4.84 22.66; Hf 3.67 3.20 22.67"}}, "notes_on_the_results": {"doubts": ["In this stack, the bottom face reacted in the search and isn't abrupt, as the electrode took 3 of the film's O in each cell, against 3 of its cations in a plane.", "In this stack, the top face reacted in the search and isn't abrupt, as the electrode took 3 of the film's O in each cell, against 3 of its cations in a plane.", "In this stack, in r²SCAN+rVV10 a band edge at a face is within 0.3 eV of the Fermi level or past it, so carriers may spill into the film and screen it more than they would with the true gap."]}, "run_times": ["r²SCAN+rVV10 relaxation of the film's bulk crystal in VASP (12 atoms): 1,563 s on 32 vCPUs (AMD EPYC).", "r²SCAN+rVV10, PBEsol, LDA, RPBE, TASK band edges of the film's bulk crystal in VASP (12 atoms): 233 s on 32 vCPUs (AMD EPYC).", "HSE06 band edges of the film's bulk crystal in VASP (12 atoms): 1,247 s on 32 vCPUs (AMD EPYC).", "r²SCAN+rVV10 Berry phases and PBEsol optical permittivity of the film's bulk crystal in VASP (12 atoms): 594 s on 32 vCPUs (AMD EPYC).", "r²SCAN+rVV10 relaxation of an electrode's bulk crystal in VASP (2 atoms): 401 s on 16 vCPUs (AMD EPYC).", "search for an interface's structure with the learned potential PET-MAD, 2 runs (36 atoms): 142 to 182 s each on 32 vCPUs (AMD EPYC).", "first relaxation of a capacitor with the learned potential PET-MAD, 6 runs (48 to 60 atoms): 16 to 23 s each on 8 vCPUs (AMD EPYC).", "r²SCAN+rVV10 relaxation of a capacitor in VASP, with steps from PET-MAD, 6 runs (48 to 60 atoms): 1,226 to 2,798 s each on 32 vCPUs (AMD EPYC, Intel Xeon).", "r²SCAN+rVV10 single point of a capacitor in VASP, with Bader charges by critic2 (60 atoms): 761 s on 32 vCPUs (Intel Xeon).", "PBEsol, LDA, RPBE single points of a capacitor in VASP (60 atoms): 799 s on 32 vCPUs (Intel Xeon).", "PBEsol single point of a capacitor in VASP (60 atoms): 550 s on 32 vCPUs (Intel Xeon).", "r²SCAN+rVV10 single point of a capacitor with spin in VASP (60 atoms): 1,389 s on 32 vCPUs (AMD EPYC).", "r²SCAN+rVV10 band edges and Berry phase of a crystal that repeats the film's middle in VASP (12 atoms): 100 s on 32 vCPUs (AMD EPYC)."]}